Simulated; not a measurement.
{"formula": "FePd", "space_group": "P4/mmm", "property": "lattice thermal conductivity", "of": {"temperature_K": 300}, "method": {"name": "the phonons' Boltzmann equation with three-phonon, four-phonon and isotope scattering but none by electrons or spins, and wave-like tunnelling between branches, on forces from r²SCAN", "program": "The DFT code, phono3py 4.13 and FourPhonon 1.3, with our own scripts for the force constants", "known_error": "In our test on six metals, against the lattice's part in published calculations that have the electrons' scattering, three came within 15% and three were about 2 to 4 times too high, and four carbides and nitrides that we checked for their high values were 4 to 9 times too high."}, "notes": ["The conductivity is a mean over directions, for the perfect lattice as it is at 0 K, whether or not that survives to this temperature.", "The force constants were fitted to the forces in 82 randomly displaced supercells, without the long-range forces of Born charges, which need a gap.", "The forces are those of its ferromagnetic order at 0 K. Heat that the spins carry is left out, and so is their scattering of phonons.", "In r²SCAN the crystal has no gap, or one of under 0.1 eV. Heat that electrons carry, which is most of a good metal's, is left out, and so is their scattering of phonons. In our test, InAs, InSb and black phosphorus, whose calculated gaps are under 0.1 eV, came within 13% of their measured conductivities. Cu, TiC and θ-TaN came within 15% of the lattice's part in published calculations that have that scattering, but W was 4 times as high. Al was about 2 to 3.5 times as high as published even without it.", "The strongest bonds set the cubic forces' share, which says little of a loosely held atom.", "The carriers' medians are weighted by the heat that each mode carries, and that of the free path needn't be the product of the other two. These medians follow whichever modes still carry the heat, so more scattering can raise them.", "Branches are counted from the lowest at each wavevector.", "The phonons' mesh has 10,625 wavevectors, and a listed mode's share of the heat is that of all its equivalent wavevectors together. The modes nearest Γ also stand for the longer waves that the mesh misses, so their shares, and those of the lowest frequencies, depend on the mesh.", "Tunnelling between branches is in the conductivity, and is left out of the shares of the heat and of the medians. Tunnelling isn't calculated again for any figure in grains, with one isotope or without four-phonon scattering.", "The grains' walls are taken to scatter every phonon.", "The heat capacity and the diffusivity too are the vibrations' alone.", "The supercells' electrons are smeared by 0.2 eV, which weakens any anomaly that comes from the Fermi surface.", "Wavevectors q are in the reciprocal axes of the conventional cell.", "The remaining notes are on the crystal's structure and ground state.", "r²SCAN puts the magnetic metals Cr, Fe and Co too low in energy beside many of their compounds, so one that has been made can seem unstable, most of all where that element is among its competing phases.", "r²SCAN can give a metal moments that are too large, or that the real one lacks, and can choose the wrong order."], "values": {"conductivity_W_per_m_K": 8.4, "conductivity_by_axis_W_per_m_K": {"a": 9.0, "b": 9.0, "c": 7.1}, "isotopically_pure_conductivity_W_per_m_K": 8.5, "conductivity_in_100_nm_grains_W_per_m_K": 6.6, "lattice_thermal_diffusivity_mm2_per_s": 2.9, "isochoric_heat_capacity_MJ_per_m3_K": 2.86, "heat_carriers": {"median_free_path_nm": 9.1, "median_speed_km_per_s": 2.7, "median_lifetime_ps": 3.3, "percent_of_heat_capacity_that_carries_half_the_heat": 5.2}, "frequency_below_which_heat_is_carried_cm-1": {"50%": 92, "90%": 176}, "percent_of_heat_by_frequency_cm-1": {"0 to 20": 5, "20 to 40": 14, "40 to 60": 11, "60 to 80": 13, "80 to 100": 12, "100 to 120": 12, "120 to 140": 9, "140 to 160": 8, "160 to 180": 7, "180 to 200": 5, "over 200": 4}, "percent_of_heat_by_branch": {"1": 23, "2": 32, "3": 31, "4": 8, "5": 4, "6": 1}, "modes_that_carry_the_most_heat": [{"branch": 3, "at": "q = (0, 0, 1/17)", "equivalent_wavevectors": 2, "frequency_cm-1": 27, "speed_km_per_s": 5.1, "lifetime_ps": 170, "percent_of_heat": 3.0}, {"branch": 3, "at": "q = (1/25, 0, 0)", "equivalent_wavevectors": 4, "frequency_cm-1": 28, "speed_km_per_s": 5.6, "lifetime_ps": 65, "percent_of_heat": 2.6}, {"branch": 3, "at": "q = (1/25, 0, 1/17)", "equivalent_wavevectors": 8, "frequency_cm-1": 40, "speed_km_per_s": 5.5, "lifetime_ps": 23, "percent_of_heat": 1.6}, {"branch": 3, "at": "q = (1/25, 1/25, 0)", "equivalent_wavevectors": 4, "frequency_cm-1": 34, "speed_km_per_s": 4.8, "lifetime_ps": 57, "percent_of_heat": 1.5}, {"branch": 2, "at": "q = (1/25, 0, 0)", "equivalent_wavevectors": 4, "frequency_cm-1": 15, "speed_km_per_s": 3.1, "lifetime_ps": 97, "percent_of_heat": 1.2}, {"branch": 1, "at": "q = (1/25, 0, 1/17)", "equivalent_wavevectors": 8, "frequency_cm-1": 18, "speed_km_per_s": 2.8, "lifetime_ps": 59, "percent_of_heat": 1.0}, {"branch": 3, "at": "q = (1/25, 1/25, 1/17)", "equivalent_wavevectors": 8, "frequency_cm-1": 46, "speed_km_per_s": 5.2, "lifetime_ps": 17, "percent_of_heat": 0.9}, {"branch": 3, "at": "q = (2/25, 1/25, 1/17)", "equivalent_wavevectors": 16, "frequency_cm-1": 65, "speed_km_per_s": 5.2, "lifetime_ps": 10.0, "percent_of_heat": 0.9}], "heat_capacity_weighted_anharmonic_linewidth_percent_of_frequency": 2.2, "cubic_forces_at_classical_thermal_displacements_percent_of_harmonic": 16, "four_phonon_percent_of_heat_carrying_phonons_scattering": 7, "tunnelling_percent_of_conductivity": 1}, "structure": {"cell": {"a": 2.706, "c": 3.738}, "sites": [["Fe", "1a", 0, 0, 0], ["Pd", "1d", 0.5, 0.5, 0.5]], "relaxed_in": "r²SCAN", "starting_structure": "a calculated one from the Materials Project"}, "ground_state": {"method": "r²SCAN", "program": "dft", "energy_above_hull_meV_per_atom": 3, "magnetic_order": "ferromagnetic"}, "notes_on_the_results": {"notes": ["The conductivity would be 9% higher without four-phonon scattering, and 4% lower in the relaxation-time approximation.", "Our own correction for the longest sound waves, which phono3py's mesh samples poorly, gives 6% of the conductivity.", "A separate calculation of its harmonic spectrum, by frozen waves, found no imaginary mode at its own wavevectors."]}, "run_times": {"this_property": ["Drawing of randomly displaced supercells: 1 s on 4 vCPUs (AMD EPYC).", "r²SCAN single point, 86 runs (spin-polarised): from 41 s (18 atoms, 63 k-points) to 13 min (30 atoms, 120 k-points) on 16 vCPUs, summing to 3.9 h.", "phono3py and FourPhonon, phonon Boltzmann transport with three-phonon scattering and randomly sampled four-phonon processes, after a fit of force constants to given forces (2 atoms, 10,625 three-phonon q-points): 4.3 min on 16 vCPUs (Intel Xeon).", "Together these used 63 vCPU-hours."]}}